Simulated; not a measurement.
{"step": "CNH2* → CNH* + H*", "face": "Ni₂Al₃(10-11)", "about": "Part of a network of reactions for the thermal atomic layer deposition of Ni2Al3 on itself. The slab was cut from the crystal at rev-vdW-DF2's lattice (a = 4.023, c = 4.895 Å), and is 8.5 Å thick, with its lowest 56% of atoms held and Al outermost. In rev-vdW-DF2 it had the lowest surface energy of 27 endings of 9 low-index faces that aren't polar, each in its smallest cell, at chemical potentials midway between those of the film's equilibria with its two neighbouring solids. In rev-vdW-DF2's tests of this slab with Cl, CO and an adatom, a finer k-mesh than the energies' moved an energy of adsorption by up to 0.01 eV (0.9%), a wider cell (where the site was the same) by 0.01 eV (0.9%), and more held layers by 0.04 eV (2.9%), where the percentages are of those energies' mean size.", "method": "Plane-wave PAW DFT in our DFT code. rev-vdW-DF2 made the structures and vibrations, from starts that learned potentials proposed, and r²SCAN+rVV10, optB88-vdW and RPBE are single points on those structures. optB88-vdW is close kin to rev-vdW-DF2, so their agreement shows little, and RPBE has no dispersion, so it binds large fragments too weakly. A star marks what is adsorbed. Each fragment is alone in its cell on a clean face, where a film that grows is crowded and rough. Energies are electronic, with no zero-point energy unless they say so. The slab is Al60Ni30, with its lowest 50 atoms held, in a cell of 1.21 nm² by 25 Å, with a dipole correction. Its k-mesh is 2×2 shifted for structures and 3×3 for energies, which are extrapolated from a Gaussian smearing of 0.2 eV. Each energy had a search for lower electronic states. rev-vdW-DF2's also tested for a magnet, and the other methods have spin only where it found one. Wavenumbers are with the slab held still, so by the reduced mass the stretch of a bond to one of its atoms is too low, by up to about half where that atom is much the lighter. Reactants and products are each at their lowest found, and apart, from runs that aren't among those timed here. Atoms count as bonded within 1.22 times the sum of their covalent radii plus 0.1 Å, and hollows of different stacking aren't told apart.", "search": "The learned potential PET-MAD began 18 scans and 40 guesses with the bonds half made, and refined the lowest, which it also tried at 24 other places. Another learned potential climbed from 32 copies of the lowest tops. DFT tried 3 of the lowest paths, and a lower one may exist. Moves between sites and conformers are taken to be faster than the step. One calculator jumped between all these structures, which is the likely cause of any warning on its trajectory's energy.", "known_errors": ["Against 15 barriers of small molecules on Ru, Rh, Ir and NiAl, derived from measurements (three are those of functionals that match molecular beams, one of them RPBE), the mean absolute error was 0.41 eV (46% of the mean size) in rev-vdW-DF2, 0.50 (55%) in r²SCAN+rVV10, 0.35 (39%) in optB88-vdW and 0.16 (18%) in RPBE. On average rev-vdW-DF2 put the 7 from the gas 0.56 eV (77%) too low, the 5 splittings on the surface 0.29 eV (31%) too low and the 3 recombinations 0.28 eV (22%) too high. In rev-vdW-DF2, 29 differences between them of over 0.2 eV (0.87 on average) were 58% off, and 86% had the right sign. So rev-vdW-DF2 missed our pass mark (0.2 eV and 25%, with differences under 50% off and 85% right in sign). RPBE met it. Trends between faces are barely tested. No measured case had a halogen, a precursor or a large ligand, or was on Mo or a silicide.", "A random 162 steps were searched again on PET-MAD alone, about three times as hard and from another seed. In rev-vdW-DF2 its top was over 0.1 eV lower (about 14% of a typical barrier) in 24, and that much higher in 11. Only 10 of the lower ones were converged saddles that lead to the products, and those were at most 0.5 eV lower.", "As a test of the program alone, VASP made r²SCAN+rVV10 single points on the same structures for 1099 steps of smaller fragments without spin. Its barriers differed from our DFT code's by a mean 0.004 eV (0.6% of their mean size), and by at most 0.03."], "outcome": "The top is a saddle that was converged on DFT's forces, with a negative curvature along its mode. DFT relaxations from its two sides gave the structures before and after it. Those could stop at 0.05 eV/Å, so either may be a shelf and no true minimum.", "top_above_the_reactants_eV": {"rev-vdW-DF2": 1.68, "r²SCAN+rVV10": 1.85, "optB88-vdW": 1.68, "RPBE": 1.73, "range": "0.17 eV, 10% of their mean size (0.17 eV without RPBE)"}, "reaction_energy_eV": {"rev-vdW-DF2": 0.0, "r²SCAN+rVV10": 0.0, "optB88-vdW": -0.1, "RPBE": 0.09, "range": "0.19 eV, of values near zero (0.10 eV without RPBE)", "signs": "differ, but only by RPBE's"}, "rates": {"about": "By transition-state theory, at kT/h over the highest in free energy of the top and the two sides, with no tunnelling, diffusion or count of equivalent paths. Where two fragments meet, a constant is per site, and is to be multiplied by both coverages. The adsorbate's atoms vibrate harmonically on a rigid slab, with imaginary modes and those under 50 cm⁻¹ raised to that, which understates the entropy of what is loosely bound.", "°C": [200, 300, 400], "forward": {"rev-vdW-DF2_zero_point_change_to_the_top_eV": -0.25, "rev-vdW-DF2_prefactor_over_the_top_at_300_°C_per_s": "1.2e+13", "log10_rate_constant_per_s": {"rev-vdW-DF2": [-2.3, 0.5, 2.4], "r²SCAN+rVV10": [-4.1, -1.0, 1.2], "optB88-vdW": [-2.2, 0.5, 2.5], "RPBE": [-2.8, 0.0, 2.0], "range": [1.9, 1.5, 1.3], "range_without_RPBE": [1.9, 1.5, 1.3]}}, "backward": {"rev-vdW-DF2_zero_point_change_to_the_top_eV": -0.07, "rev-vdW-DF2_prefactor_over_the_top_at_300_°C_per_s": "9.6e+12", "log10_rate_constant_per_s": {"rev-vdW-DF2": [-4.2, -1.1, 1.0], "r²SCAN+rVV10": [-6.0, -2.6, -0.3], "optB88-vdW": [-5.2, -2.0, 0.3], "RPBE": [-3.8, -0.9, 1.2], "range": [2.2, 1.7, 1.5], "range_without_RPBE": [1.8, 1.5, 1.3]}}}, "in_rev-vdW-DF2": {"apart": {"CNH2*": "C to 4 Al; N to 1 Al", "CNH*": "C to 4 Al; N to 2 Al", "H*": "H to 1 Al"}, "along_the_path": {"before": {"eV_against_the_top_on_the_structures_mesh": -1.58, "parting_N2–H3_Å": 1.03, "bonded": "C to 4 Al; N to 1 Al"}, "top": {"eV_against_the_top_on_the_structures_mesh": 0.0, "parting_N2–H3_Å": 1.6, "bonded": "C to 4 Al; N to 2 Al; H to 1 Al"}, "after": {"eV_against_the_top_on_the_structures_mesh": -1.6, "parting_N2–H3_Å": 3.38, "bonded": "C to 4 Al; N to 2 Al; H to 1 Al"}}, "at_the_top": {"bonds_to_the_slab_Å": {"C1–Al(s)": [1.99, 2.05, 2.1, 2.14], "N2–Al(s)": [1.92, 2.48], "H3–Al(s)": [1.99]}, "own_bonds_Å": {"C1–N2": 1.49, "N2–H4": 1.03}, "bader_charge_e": -2.99, "bader_charges_e": {"C1": -1.82, "N2": -1.22, "H3": -0.31, "H4": 0.36}, "work_function_eV": {"clean": 3.87, "with_it": 3.75}, "largest_move_of_a_slab_atom_Å": 0.27, "wavenumbers_cm-1": "1331i 212 293 371 444 488 582 727 888 1019 1087 3331", "structure_Å": "C1 0.00 0.00 0.82; N2 -0.09 -1.22 1.67; H3 1.23 -2.10 1.45; H4 -0.29 -1.08 2.67; Al(s) -1.64 0.90 -0.02; Al(s) 1.58 -0.98 -0.15; Al(s) 0.97 1.60 0.15; Al(s) -1.03 -1.72 0.08"}}, "run_times": ["a search for a fragment's poses with the learned potential PET-MAD (94 atoms): 186 s on 16 vCPUs (Intel Xeon).", "a search for a step's saddles with the learned potential PET-MAD (94 atoms): 974 s on 16 vCPUs (AMD EPYC).", "rev-vdW-DF2 search for a saddle and its ends in our DFT code, with the learned potential PET-MAD choosing the steps (94 atoms): 1,194 s on 16 vCPUs (Intel Xeon).", "rev-vdW-DF2 relaxation of a slab in our DFT code (90 atoms): 31 s on 16 vCPUs (AMD EPYC).", "rev-vdW-DF2 single point on a slab in our DFT code, with a search for lower electronic states, 3 runs (90 to 94 atoms): 43 to 650 s each on 16 vCPUs (AMD EPYC, Intel Xeon).", "r²SCAN+rVV10 single point on a slab in our DFT code, with a search for lower electronic states, 2 runs (90 to 94 atoms): 135 to 171 s each on 16 vCPUs (AMD EPYC, Intel Xeon).", "optB88-vdW single point on a slab in our DFT code, with a search for lower electronic states, 2 runs (90 to 94 atoms): 32 to 44 s each on 16 vCPUs (AMD EPYC).", "RPBE single point on a slab in our DFT code, with a search for lower electronic states, 2 runs (90 to 94 atoms): 38 to 42 s each on 16 vCPUs (AMD EPYC).", "searches for saddles and their ends with a learned potential, and not DFT (94 atoms): 21 s on one shared H100.", "rev-vdW-DF2 force constants of an adsorbate by finite differences in our DFT code (94 atoms): 697 s on 16 vCPUs (Intel Xeon)."]}